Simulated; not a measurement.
{"formula": "PdPt2B", "space_group": "Imma", "property": "relaxed structure and formation energy", "method": {"name": "r²SCAN", "program": "our DFT code", "known_error": "On alloys and other crystals with few anions or none in our tests, it missed measured formation enthalpies by 0.05 eV per atom and volumes by 1.5% on average. Its competing phases and elements may have used any of our builds. Put on one zero, their energies agreed within 0.13 meV per atom in nine of ten, but about one magnetic run in fifty ended in another state."}, "notes": ["A learned potential took the relaxation's first steps, and DFT finished it. No distortion of lower symmetry was looked for, except any that an order of spins or orbitals brings, so the crystal may be unstable against one.", "The values with spin–orbit coupling rest on a further run, with no atom moved. All the others leave it out. In our tests on six compounds, our DFT code and VASP differed by 0.01 eV per atom on average in the coupling's effect on the formation energy.", "The hull is built from a list of measured and predicted phases of these elements, in the same method. Most of those were relaxed by a learned potential and then loosely by DFT, which in a few left the potential's cell as it was.", "In our tests the cohesive energies of 22 transition metals missed by 0.4 eV per atom on average, and a compound carries its elements' errors in proportion.", "The states at the Fermi level are averaged over about 0.1 eV.", "The formation energy is relative to fcc Pd (ferromagnetic in r²SCAN, unlike the real metal; the moments lower that metal by about 10 meV per Pd atom), fcc Pt and α-rhombohedral B."], "caution": "Some of these results are doubtful; see the notes after them.", "structure": {"cell": {"a": 5.533, "b": 7.665, "c": 5.104}, "sites": [["Pd", "4e", 0, 0.25, 0.1913], ["Pt", "8g", 0.25, 0.5675, 0.25], ["B", "4e", 0, 0.25, 0.5912]], "relaxed_in": "r²SCAN", "before_relaxation": {"source": "a calculated one, made by putting other elements into a structure from the Materials Project or the Crystallography Open Database and relaxing it with the learned potential PET-OMat", "space_group": "Imma", "cell": {"a": 5.573, "b": 7.731, "c": 5.117}, "sites": [["Pd", "4e", 0, 0.25, 0.1862], ["Pt", "8g", 0.25, 0.5688, 0.25], ["B", "4e", 0, 0.25, 0.5894]]}}, "values": {"formation_energy_eV_per_atom": -0.206, "energy_above_hull_meV_per_atom": 45, "cohesive_energy_eV_per_atom": 5.62, "band_gap_eV": 0.0, "states_at_fermi_level_per_eV_per_atom": 0.56, "unenhanced_sommerfeld_coefficient_mJ_per_K2_per_mol_of_atoms": 1.32, "density_g_per_cm3": 15.57, "volume_Å3_per_atom": 13.53, "magnetic_order": "none", "formation_energy_with_spin_orbit_eV_per_atom": -0.183, "band_gap_with_spin_orbit_eV": 0.0, "states_at_fermi_level_with_spin_orbit_per_eV_per_atom": 0.55, "dimensions_of_bonding": 3, "is_polar": false, "nearest_neighbours_Å": {"Pd–B": 2.04, "Pt–B": 2.13}, "neighbours": {"Pd": "1 B at 2.04 Å, 8 Pt (4 at 2.82 and 4 at 2.99 Å) and 2 Pd at 2.83 Å", "Pt": "2 B at 2.13 Å (98° apart), 5 Pt (2 at 2.75, 2 at 2.77 and 1 at 2.80 Å) and 4 Pd (2 at 2.82 and 2 at 2.99 Å)", "B": "1 Pd at 2.04 Å and 4 Pt at 2.13 Å [BPdPt₄ square pyramid]"}, "lowest_mixture_of_other_formulas": [{"formula": "Pt3B", "space_group": "P222_1", "share_of_atoms": 0.5, "formation_energy_eV_per_atom": -0.238, "structure_is_by_analogy": true}, {"formula": "Pd3PtB", "space_group": "Immm", "share_of_atoms": 0.312, "formation_energy_eV_per_atom": -0.235, "structure_is_from": "Alexandria"}, {"formula": "PdPtB", "space_group": "Pmn2_1", "share_of_atoms": 0.188, "formation_energy_eV_per_atom": -0.314, "structure_is_from": "Alexandria"}], "energy_above_that_mixture_meV_per_atom": 45}, "notes_on_the_results": {"notes": ["Another structure of this formula, one from OQMD in space group Pnma, lies 40 meV per atom below the crystal. That structure has a formation energy of −0.246 eV per atom and 13.2 Å³ per atom, and is listed with 16 atoms in its primitive cell. On its own mesh of k-points, that structure's gap is zero in r²SCAN.", "No lower state came from starting with parallel spins."]}, "run_times": {"relaxation_and_ground_state": ["The learned potential PET-MAD, first guess at the structure, which DFT may not use (8 atoms): 13 s on 4 vCPUs (AMD EPYC).", "Our DFT code, r²SCAN single point, 5 runs (8 atoms): from 6 s (75 k-points, spin-polarised) to 25 s (300 k-points, spin-polarised, light settings) on 4 vCPUs, summing to 62 s.", "Our DFT code, r²SCAN relaxation, 2 runs (8 atoms): 11 s (384 k-points, 6 steps) and 17 s (10×10×10 k-mesh, 5 steps) on 16 vCPUs (Intel Xeon).", "Our DFT code, r²SCAN single point with band energies (8 atoms, 432 k-points, bands at 322 k-points): 12 s on 16 vCPUs (Intel Xeon).", "Our DFT code, r²SCAN single point with density of states (8 atoms, 6×6×6 k-mesh, 12×12×12 k-mesh for the density of states): 11 s on 16 vCPUs (Intel Xeon).", "Our DFT code, r²SCAN+SOC single point with density of states (8 atoms, 6×6×6 k-mesh, 12×12×12 k-mesh for the density of states): 38 s on 16 vCPUs (Intel Xeon).", "Together these used 29 vCPU-minutes."]}}